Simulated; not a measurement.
{"formula": "LaMnC", "space_group": "P4/nmm", "property": "electric field gradients and quadrupole couplings", "method": {"name": "r²SCAN+rVV10", "program": "dft", "known_error": "In our tests on 74 crystals, none a known magnet or with a U, 83 quadrupole couplings lay typically 10% from the measured ones, but small ones can be far off, and in four salts with nearly degenerate d orbitals Fe's Mössbauer splittings were mostly 1.6 to 3 times too large."}, "notes": ["The gradients are for atoms at rest. Vzz is the tensor's principal value of largest size. A coupling is the size of eQVzz/h, for the isotope's tabulated quadrupole moment Q (Stone, IAEA, INDC(NDS)-0833, 2021).", "The gradients are those of the magnetic state, whose order, uneven filling of the orbitals or slight distortion can give a site a gradient or an asymmetry that the structure's symmetry forbids. Where it makes a site's atoms differ, the largest is given. An NQR line leaves out the hyperfine field of that order, which would split it.", "The remaining notes are on the crystal's structure and ground state.", "r²SCAN+rVV10 can give a metal moments that are too large, or that the real one lacks, and can choose the wrong order."], "caution": "Some of these results are doubtful; see the notes after them.", "structure": {"origin_choice": 2, "cell": {"a": 3.416, "c": 8.945}, "sites": [["La", "2c", 0.25, 0.25, 0.2899], ["Mn", "2a", 0.75, 0.25, 0], ["C", "2c", 0.25, 0.25, 0.8754]], "relaxed_in": "r²SCAN+rVV10", "starting_structure": "a calculated one from the Alexandria database"}, "values": {"sites": {"La": {"Vzz_1e21_V_per_m2": -19.8, "asymmetry": 0.0, "isotope": "139La", "quadrupole_coupling_size_MHz": 98.4, "highest_NQR_line_MHz": 21.1}, "Mn": {"Vzz_1e21_V_per_m2": 3.47, "asymmetry": 0.0, "Vzz_axis": "along c", "isotope": "55Mn", "quadrupole_coupling_size_MHz": 27.7, "highest_NQR_line_MHz": 8.3}, "C": {"Vzz_1e21_V_per_m2": 0.33, "asymmetry": 0.0}}}, "ground_state": {"method": "r²SCAN+rVV10", "program": "dft", "energy_above_hull_meV_per_atom": 50, "magnetic_order": "ferromagnetic", "kind_of_order_is_decided_in_this_method": false}, "notes_on_the_results": {"notes": ["By Löwdin's projections, Mn's d orbitals hold 5.77 electrons, and dxy + dx²−y² − (dxz + dyz)/2 − dz² is +0.02, with z along the axis of Vzz. These counts move charge from anions to cations, so they compare only between sites with like neighbours, and to about 0.03 electron. A positive imbalance makes Vzz more positive, but uneven p orbitals, which aren't counted, often outweigh it.", "At La and C, a coarser mesh of k-points may change the gradient by up to a quarter, or by 0.04 × 10²¹ V/m² where it is small.", "The remaining notes are on the crystal's structure and ground state.", "The magnetic order is undecided, since the lowest states are too close to rank with confidence."]}, "run_times": {"this_property": ["r²SCAN+rVV10 single point with electric field gradients, 2 runs (6 atoms, spin-polarised): 23 s (1,690 k-points) and 61 s (3,888 k-points) on 16 vCPUs (Intel Xeon).", "r²SCAN+rVV10 single point (6 atoms, 800 k-points, spin-polarised): 51 s on 4 vCPUs (Intel Xeon).", "Together these used 26 vCPU-minutes."]}}